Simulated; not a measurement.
{"formula": "Sr2MgWN4", "space_group": "Pmmn", "property": "relaxed structure and formation energy", "method": {"name": "r²SCAN", "program": "dft", "known_error": "On compounds other than oxides and halides in our tests, it missed measured formation enthalpies by 0.06 eV per atom and volumes by 1.6% on average. Its competing phases and elements may have used any of our builds. Put on one zero, their energies agreed within 0.13 meV per atom in nine of ten, but about one magnetic run in fifty ended in another state."}, "notes": ["A learned potential took the relaxation's first steps, and DFT finished it. No distortion of lower symmetry was looked for, except any that an order of spins or orbitals brings, so the crystal may be unstable against one.", "The values with spin–orbit coupling rest on a further run, with no atom moved. All the others leave it out.", "The hull is built from a list of measured and predicted phases of these elements, in the same method. Most of those were relaxed by a learned potential and then loosely by DFT, which in a few left the potential's cell as it was.", "In our tests the cohesive energies of 22 transition metals missed by 0.4 eV per atom on average, and a compound carries its elements' errors in proportion.", "A label such as N1 counts that element's sites, in the structure's order.", "The formation energy is relative to fcc Sr (ferromagnetic in r²SCAN, unlike the real metal; the moments lower that metal by about 8 meV per Sr atom), hcp Mg, bcc W and N₂ molecules.", "Our list of phases has no other structure of this formula, so none was compared.", "The gap in r²SCAN is typically 20 to 30% too narrow, by our tests."], "caution": "Some of these results are doubtful; see the notes after them.", "structure": {"origin_choice": 2, "cell": {"a": 5.935, "b": 7.112, "c": 6.16}, "sites": [["Sr", "4e", 0.25, 0.0019, 0.238], ["Mg", "2a", 0.25, 0.25, 0.7872], ["W", "2b", 0.25, 0.75, 0.7982], ["N", "4e", 0.25, 0.5219, 0.6443], ["N", "4f", 0.5047, 0.25, 0.0143]], "relaxed_in": "r²SCAN", "before_relaxation": {"source": "a calculated one from the Alexandria database", "space_group": "Pmn2_1", "cell": {"a": 7.176, "b": 6.19, "c": 5.986}, "sites": [["Sr", "4b", 0.2477, 0.2376, 0], ["Mg", "2a", 0, 0.7858, 0.0065], ["W", "2a", 0, 0.2025, 0.5078], ["N", "2a", 0, 0.0047, 0.7453], ["N", "2a", 0, 0.0236, 0.2538], ["N", "4b", 0.2282, 0.3572, 0.5211]]}}, "values": {"formation_energy_eV_per_atom": -1.108, "energy_above_hull_meV_per_atom": 40, "cohesive_energy_eV_per_atom": 5.16, "band_gap_eV": 2.08, "gap_is_direct": false, "least_direct_gap_eV": 2.11, "density_g_per_cm3": 5.61, "volume_Å3_per_atom": 16.25, "magnetic_order": "none", "formation_energy_with_spin_orbit_eV_per_atom": -1.102, "band_gap_with_spin_orbit_eV": 2.08, "least_direct_gap_with_spin_orbit_eV": 2.11, "dimensions_of_bonding": 3, "is_polar": false, "nearest_neighbours_Å": {"W–N": 1.86, "Mg–N": 2.06, "Sr–N": 2.51}, "neighbours": {"Sr": "7 N at 2.51 to 3.06 Å [1 more N at 3.66 Å]", "Mg": "4 N (2 at 2.06 and 2 at 2.12 Å) [MgN₄, with angles of 94, 106 and 131°]", "W": "4 N (2 at 1.86 and 2 at 1.88 Å) [WN₄ tetrahedron, angles 103 to 119°]", "N1": "1 W at 1.88 Å, 1 Mg at 2.12 Å and 3 Sr (1 at 2.51 and 2 at 3.06 Å)", "N2": "1 W at 1.86 Å, 1 Mg at 2.06 Å and 4 Sr (2 at 2.70 and 2 at 2.78 Å)"}, "shortest_distances_of_other_pairs_Å": {"Sr–W": 3.25, "Sr–Mg": 3.29, "Sr–Sr": 3.53, "Mg–W": 3.56}, "lowest_mixture_of_other_formulas": [{"formula": "Sr3WN4", "space_group": "C2/c", "share_of_atoms": 0.667, "formation_energy_eV_per_atom": -1.183, "structure_is_by_analogy": true}, {"formula": "Mg3WN4", "space_group": "Pmn2_1", "share_of_atoms": 0.333, "formation_energy_eV_per_atom": -1.076, "structure_is_from": "OQMD"}], "energy_above_that_mixture_meV_per_atom": 40}, "notes_on_the_results": {"notes": ["In a separate calculation of its elastic constants at 0 K, a strain lowered the structure's energy, so it came out mechanically unstable. These values are for it undistorted.", "The crystal's relaxation began in space group Pmn2_1 with 16 atoms in the primitive cell, and ended within 0.03 Å of the higher symmetry of space group Pmmn.", "Through its 7 N, Sr shares edges with 6 Sr, 3 Mg and 3 W, and corners with 6 Sr, 1 Mg and 1 W. Through its 4 N, Mg shares edges with 6 Sr, and corners with 2 Sr and 4 W. Through its 4 N, W shares edges with 6 Sr, and corners with 2 Sr and 4 Mg.", "No moments survive from a start with parallel spins.", "The band gap is indirect, from the zone-boundary point k = (0, 0, 0.5) to a point near k = (0, 0, 0.14). The least direct gap lies at Γ. Here k is in the reciprocal axes of the conventional cell."]}, "run_times": {"relaxation_and_ground_state": ["The learned potential PET-MAD, first guess at the structure, which DFT may not use (16 atoms): 13 s on 4 vCPUs (AMD EPYC).", "r²SCAN single point, 2 runs (16 atoms, 36 k-points): 16 s and 24 s (spin-polarised) on 4 vCPUs (AMD EPYC).", "r²SCAN relaxation (16 atoms, 36 k-points, 9 steps): 44 s on 4 vCPUs (AMD EPYC).", "r²SCAN relaxation (16 atoms, 150 k-points, 2 steps): 15 s on 16 vCPUs (AMD EPYC).", "r²SCAN single point with band energies (16 atoms, 36 k-points, bands at 72 k-points): 12 s on 16 vCPUs (AMD EPYC).", "r²SCAN single point with band energies, 3 runs (16 atoms, 36 k-points): from 14 s (bands at 7 k-points) to 26 s (bands at 16 k-points) on 4 vCPUs (AMD EPYC), summing to 56 s.", "r²SCAN+SOC single point with band energies (16 atoms, 36 k-points, bands at 14 k-points): 21 s on 16 vCPUs (AMD EPYC).", "Together these used 23 vCPU-minutes."]}}